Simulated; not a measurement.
{"formula": "Ca2MoF8", "space_group": "C2/m", "property": "band gap and magnetic moments under pressure", "method": {"name": "r²SCAN+U (U = 2.7 eV on Mo), from cells of slightly less and more volume with the shape and atoms relaxed, at 0 K", "program": "dft", "known_error": "In our tests of r²SCAN on nine mostly stiff crystals without moments, the gap's dE/d ln V was on average 1.0 eV from the measured one and its dE/dP 7 meV per GPa, though a soft crystal's error per GPa can be many times that, and those tests say nothing of a magnet's slopes."}, "notes": ["The remaining notes are on the crystal's structure and ground state.", "The gap in r²SCAN+U may be too narrow, but a U on Mo or W can also open a gap in a crystal that is really a metal.", "r²SCAN+U can choose the wrong magnetic order, or give one to a crystal that really has none."], "caution": "Some of these results are doubtful; see the notes after them.", "structure": {"cell": {"a": 11.343, "b": 3.664, "c": 8.031, "beta": 105.85}, "sites": [["Ca", "4i", 0.2368, 0, 0.6888], ["Mo", "2a", 0, 0, 0], ["F", "4i", 0.0812, 0, 0.8103], ["F", "4i", 0.184, 0, 0.1275], ["F", "4i", 0.329, 0, 0.4687], ["F", "4i", 0.4497, 0, 0.8579]], "relaxed_in": "r²SCAN+U (U = 2.7 eV on Mo)", "starting_structure": "a calculated one from the Alexandria database"}, "values": {"gap_slope_with_pressure_meV_per_GPa": 19.6, "gap_slope_with_log_volume_eV": -0.58, "least_direct_gap_slope_with_log_volume_eV": -0.76, "log_moment_slope_with_log_volume": 0.03, "hydrostatic_bulk_modulus_GPa": 29.7}, "ground_state": {"method": "r²SCAN+U", "program": "dft", "energy_above_hull_meV_per_atom": 71, "band_gap_eV": 2.85, "magnetic_order": "ferromagnetic", "kind_of_order_is_decided_in_this_method": false}, "notes_on_the_results": {"notes": ["With 2% less and more volume (steps of 0.02 in ln V), and the shape and atoms relaxed, in the same magnetic order, the pressure changes by +0.61 and −0.58 GPa, which is a bulk modulus of 29.7 GPa. Each 1% of volume changes a by 0.31%, b by 0.11% and c by 0.38%, and the angles too.", "The r²SCAN+U gap changes by +12 meV when squeezed and by −12 meV when stretched, so dE/d ln V is −0.58 eV and dE/dP is 19.6 meV per GPa.", "The least direct gap changes by +14 meV when squeezed and by −16 meV when stretched, so its dE/d ln V is −0.76 eV and its dE/dP is 25.5 meV per GPa.", "The integral of the spin density's size, which is 0.19 μB per atom, changes by −0.06% when squeezed and by +0.07% when stretched, so d ln m/d ln V is 0.03. The net moment doesn't change.", "A slope of under 1 eV in the volume is within the method's error, so even its sign is unsure.", "The remaining notes are on the crystal's structure and ground state.", "The magnetic order is undecided, since the lowest states are too close to rank with confidence.", "The gap depends on the order: in r²SCAN+U and on the same k-points, another state, with opposed spins and no net moment, has a gap that is 0.07 eV wider.", "A U works against bonds between atoms of Mo or W, and favours moments in their place. In this crystal, atoms of Mo or W have moments, and their polyhedra share edges or faces. Not all such neighbours really bond. But if these do, their moments, their couplings and the gap may be false, and a form with shorter bonds may be more stable."]}, "run_times": {"this_property": ["r²SCAN+U relaxation in a fixed cell, 7 runs (11 atoms, 240 k-points, spin-polarised): from 17 s (2 steps) to 43 s (5 steps) on 16 vCPUs (Intel Xeon), summing to 3.7 min.", "r²SCAN+U single point with band energies, 3 runs (11 atoms, 240 k-points, spin-polarised): from 16 s (bands at 64 k-points) to 18 s (bands at 65 k-points) on 16 vCPUs (Intel Xeon), summing to 50 s.", "Together these used 73 vCPU-minutes."]}}